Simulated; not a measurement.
{"formula": "Sc6Co5Ga", "space_group": "Immm", "property": "Bader charges", "method": {"name": "r²SCAN, with Bader's analysis of the density", "program": "our DFT code", "known_error": "In our tests on over 100 crystals, our DFT code's and VASP's mean charges of an element differed by 0.01 e in the median, and by about 0.3 e at most, in perchlorates, where our DFT code's match a calculation with all the electrons."}, "notes": ["Sites are numbered by element in the order of the structure's list, and are given only where an element's atoms differ by 0.05 e or more.", "A Bader charge is not an oxidation state: in a salt it's usually smaller, and in an alloy it also counts how the atoms share the space.", "Our own script averages the atoms' charges, and gives any maximum of the density on a bond between two like atoms of a non-metal or metalloid to those atoms.", "Electrons between the atoms, as in an electride, count as an atom's unless the density has a maximum there.", "The remaining notes are on the crystal's structure and ground state.", "r²SCAN puts the magnetic metals Cr, Fe and Co too low in energy beside many of their compounds, so one that has been made can seem unstable, most of all where that element is among its competing phases.", "r²SCAN can give a metal moments that are too large, or that the real one lacks, and can choose the wrong order."], "structure": {"cell": {"a": 4.508, "b": 6.43, "c": 13.508}, "sites": [["Sc", "4g", 0, 0.2339, 0], ["Sc", "8l", 0, 0.2576, 0.3282], ["Co", "2b", 0, 0.5, 0.5], ["Co", "4i", 0, 0, 0.1663], ["Co", "4j", 0.5, 0, 0.3376], ["Ga", "2c", 0.5, 0.5, 0]], "relaxed_in": "r²SCAN", "starting_structure": "a calculated one from the Alexandria database"}, "values": {"mean_charges_e": {"Sc": 1.44, "Co": -1.43, "Ga": -1.46}, "charges_of_unlike_sites_e": {"Co1": -1.41, "Co2": -1.53, "Co3": -1.35}, "mean_basin_volumes_Å3": {"Sc": 11.0, "Co": 21.1, "Ga": 24.0}}, "ground_state": {"method": "r²SCAN", "program": "our DFT code", "energy_above_hull_meV_per_atom": 13, "magnetic_order": "ferromagnetic"}, "run_times": {"this_property": ["Our DFT code, r²SCAN single point with Bader charges (12 atoms, 576 k-points, spin-polarised): 71 s on 16 vCPUs (AMD EPYC)."]}}